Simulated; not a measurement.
{"material": "amorphous Zr₃₃Hf₂₇Y₂₁Ti₁₉ oxide", "nominal_atomic_percent": {"Hf": 9.33, "O": 65.46, "Ti": 6.56, "Y": 7.25, "Zr": 11.4}, "how_its_cells_were_made": "The learned potential PET-MAD-S 1.6 cooled 6 melts of about 100 atoms (starting temperature 4100 to 4500 K) at 91 to 280 K/ps, with its pressure corrected to DFT's, to 45% of their starting temperature, and then to 300 K in a few ps. VASP, in r²SCAN+rVV10 without spin, then relaxed each glass's atoms and volume at 0 K. Springs kept the hot anions from pairing. So fast a quench leaves more disorder than a real glass has, and the composition may really crystallise or unmix.", "cell": "Number 5 of 6. One cell's values scatter about the glass's.", "atoms_in_the_cell": {"Hf": 10, "O": 65, "Ti": 7, "Y": 6, "Zr": 11}, "structure": {"method": "A learned potential's quench, last relaxed in r²SCAN+rVV10 by our DFT code.", "cubic_cell_side_angstrom": 10.627, "positions_angstrom": {"Hf": [[2.25, 4.58, 8.57], [1.05, 9.78, 6.04], [6.33, 5.86, 4.93], [7.36, 6.26, 1.8], [5.57, 3.14, 10.27], [1.59, 9.48, 2.82], [8.58, 1.23, 9.8], [0.18, 1.94, 7.69], [4.37, 6.0, 0.22], [8.71, 3.39, 2.69]], "O": [[6.52, 9.99, 3.33], [3.03, 2.51, 1.45], [5.45, 1.99, 1.47], [8.18, 8.96, 5.42], [9.49, 3.48, 8.27], [3.23, 4.4, 6.8], [10.12, 6.86, 10.45], [6.13, 5.85, 9.46], [8.63, 5.97, 8.28], [0.11, 2.69, 2.51], [4.03, 4.31, 9.67], [5.5, 10.06, 8.21], [7.66, 7.93, 0.37], [0.03, 1.49, 10.03], [3.16, 6.92, 7.34], [4.44, 1.57, 9.86], [2.86, 1.47, 5.96], [2.47, 6.34, 10.09], [6.65, 4.77, 6.77], [3.0, 10.06, 9.85], [7.09, 0.66, 5.94], [0.48, 8.81, 1.17], [7.66, 1.85, 3.37], [5.5, 7.16, 1.45], [8.81, 10.17, 2.05], [7.43, 4.86, 3.34], [1.79, 0.6, 3.98], [2.53, 3.68, 4.1], [8.36, 2.15, 0.98], [2.94, 9.33, 7.16], [9.57, 3.39, 4.61], [4.27, 6.98, 4.36], [6.75, 7.31, 3.56], [10.55, 0.93, 5.74], [4.56, 1.85, 4.02], [5.74, 7.32, 6.45], [0.81, 3.35, 6.38], [2.31, 8.61, 4.79], [2.0, 2.56, 8.63], [1.67, 0.4, 1.21], [3.51, 5.21, 1.97], [5.04, 2.36, 7.0], [5.29, 9.78, 1.05], [0.55, 5.61, 8.17], [8.89, 1.06, 7.85], [10.5, 8.36, 6.52], [1.04, 0.1, 7.97], [1.16, 8.35, 9.16], [5.77, 4.53, 1.16], [8.63, 4.81, 0.95], [4.47, 7.85, 9.71], [0.31, 6.23, 4.81], [9.5, 9.71, 9.94], [2.49, 7.76, 2.11], [5.06, 4.28, 4.54], [7.12, 0.08, 10.41], [8.29, 6.27, 5.56], [0.84, 4.18, 10.37], [10.57, 9.36, 4.05], [0.8, 5.75, 1.99], [9.07, 7.35, 2.47], [4.77, 9.59, 5.31], [7.38, 8.27, 8.21], [3.64, 10.11, 2.84], [7.1, 2.62, 9.19]], "Ti": [[6.83, 6.27, 7.9], [2.91, 8.13, 8.71], [3.68, 0.45, 4.53], [3.98, 3.2, 5.77], [9.17, 8.7, 1.11], [3.79, 7.95, 5.91], [1.18, 6.92, 0.8]], "Y": [[3.58, 0.82, 8.02], [9.94, 4.98, 6.39], [8.68, 0.21, 4.48], [7.24, 2.54, 7.03], [2.22, 6.0, 3.65], [9.67, 7.93, 8.48]], "Zr": [[1.14, 2.56, 0.85], [5.2, 8.56, 2.92], [6.18, 8.98, 9.83], [0.91, 10.18, 10.05], [9.44, 7.57, 4.53], [9.68, 4.94, 9.78], [3.79, 0.55, 0.84], [6.56, 9.47, 6.53], [4.41, 3.56, 2.65], [0.89, 2.5, 4.55], [6.97, 0.62, 1.83]]}}, "density": {"method": "The volume that VASP's r²SCAN+rVV10 gave after the learned potential's quench.", "known_error": "It was 4% from the measured density (root mean square) in 45 oxide glasses and dense films.", "g_per_cm3": 6.5}, "thermal_conductivity": {"method": "Calculated by the harmonic theory of Allen and Feldman, in r²SCAN+rVV10 without spin, by our plane-wave PAW DFT code. That relaxed the cell's atoms again at its volume, to 0.003 eV/Å, and found its force constants by perturbation theory, at 500 eV and Γ. They were interpolated to 4×4×4 wavevectors, with the long-ranged forces of the Born charges. A mode's diffusivity sums its couplings to the others by the heat flux, and we gave that sum's delta function a Gaussian's standard deviation of 1.2 meV, which is four spacings of the lower half of the modes. The modes have Bose–Einstein statistics, and the structure is frozen at every temperature. Anharmonicity, the long free paths of sound waves, any electrons' heat and a film's interfaces are left out.", "known_error": "It usually reads low, and it failed its check on films. For about 55 bulk oxide glasses at room temperature, it gave a median 0.8 of the measured value, and 0.65 to 1.1 for eight in ten. About a quarter of those were measured as diffusivities, which we multiplied by our own heat capacities. For 19 oxide and nitride films the median was 0.8 too, but that range was 0.5 to 1.6, and it predicted the changes between one laboratory's films no better than assuming none. In–Zn and In–Ga–Zn oxides read 0.45 to 0.75, and no oxide of Hf or Zr could be checked. Other temperatures are nearly unchecked, and the cold values can be much lower still, as Si₃N₄'s was at 100 K.", "cautions": ["Some of these results are doubtful; see the notes after them."], "at_300_k_w_per_m_k": 0.95, "along_x_y_and_z_at_300_k_w_per_m_k": [0.94, 0.96, 0.951], "by_temperature_w_per_m_k": {"100 K": 0.449, "150 K": 0.64, "200 K": 0.78, "250 K": 0.88, "300 K": 0.95, "400 K": 1.04, "500 K": 1.09, "600 K": 1.11}, "notes_on_the_results": {"cautions": ["In this cell, some interpolated modes away from Γ are imaginary, and are left out."]}}, "dielectric_response": {"method": "Perturbation theory in r²SCAN+rVV10 by our DFT code, on a shifted 2×2×2 mesh, with the ions' part from the harmonic modes at Γ. One soft mode can dominate that part in a cell.", "known_error": "These weren't themselves checked against measurements. In 356 oxide cells both constants were a median 2% above those of a method in VASP, whose static constant erred by about 25% against measured oxides. That one was 1.6 to 1.8 times too high for five of nine films with much La or Zr, and only 0.4 to 0.6 of the four highest measured constants, those of Nb₂O₅, SrTa₂O₆, LaLuO₃ and a bismuth borate.", "electronic_dielectric_constant": 4.66, "static_dielectric_constant": 21.7, "mean_born_charges_e": {"Hf": 5.05, "O": -2.51, "Ti": 4.57, "Y": 4.02, "Zr": 5.16}}, "notes_on_the_results": {"remarks": ["1 of the 6 melts showed Bragg peaks at first, and ended amorphous only when cooled again, faster."]}, "run_times": ["r²SCAN+rVV10 relaxation, perturbation theory with a field and Allen–Feldman sums in our DFT code (99 atoms): 633 s on 16 vCPUs (AMD EPYC)."]}